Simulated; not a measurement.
{"material": "amorphous Al₅₂Si₄₈ oxynitride with 13% N", "family": "silicate, aluminate and oxynitride glasses", "design": {"Al": 52, "Mg": 0, "Sr": 0, "La": 0, "Y": 0, "Sc": 0, "Ta": 0, "Ti": 0, "nitrogen": 13}, "nominal_atomic_percent": {"Al": 19.74, "Si": 18.23, "O": 53.97, "N": 8.06}, "method": "A learned potential (a NEP fitted to r²SCAN) cooled 16 melts of about 400 atoms from 3719 K at 7 K/ps in LAMMPS. Anions were kept from pairing in the melts, and any percentage of N in the name is of the anions. The densities and neighbours are the potential's, at 300 K, over the 16 that stayed amorphous. The mean coordination counts the anions around a cation, which lie within 2.4 Å of Al and 2.1 Å of Si, or 0.1 Å more for nitrogen. The neighbours are counted in the same way. The rest are means over small cells, which the potential quenched faster. r²SCAN in the DFT code relaxed the atoms without spin, in a cell whose volume the potential had set, and HSE06 was run on the result. A gap lies between a cell's highest filled and lowest empty levels at Γ, so tail and defect states count. The formation energy is from the elements' crystals and O₂ and N₂ molecules, with no correction. The quench is many orders of magnitude faster than any real melt's, and the glass has no hydrogen or pores, so a deposited film may be denser or lighter. This composition may crystallise, unmix or lose nitrogen when it is really melted.", "check_against_measurements": {"summary": "This method's density was compared with 56 measurements on bulk silicate, aluminate and oxynitride glasses, of which 23 were new after the potential's last refit. It was 4% low on average and 11% low at worst, in the only glass with Ta, and a change between two glasses was off by 3.7% (root mean square). Only one glass had Ti, and every one with nitrogen also had Mg, Sr, Sc, Y or La. The number density is the same quantity over the known mean mass, so it has the same errors. No deposited film was compared, and nor was any gap, formation energy or coordination number.", "properties": {"density": {"bar": "met", "least_change_taken_as_resolved": "8%"}, "number density": {"bar": "met", "least_change_taken_as_resolved": "8%"}}}, "density_g_per_cm3": {"mean": 2.657, "standard_error": 0.01}, "atoms_per_nm3": {"mean": 79.177, "standard_error": 0.311}, "mean_coordination": {"mean": 4.164, "standard_error": 0.007}, "formation_energy_ev_per_atom": {"mean": -2.719, "standard_error": 0.009}, "r2scan_gap_ev": {"mean": 3.741, "standard_error": 0.224}, "hse06_gap_ev": {"mean": 4.689, "standard_error": 0.232}, "each_glass_density_g_per_cm3": [2.627, 2.645, 2.689, 2.583, 2.714, 2.696, 2.598, 2.648, 2.685, 2.671, 2.633, 2.629, 2.737, 2.673, 2.62, 2.666], "neighbours": {"Al": {"O": {"number": 3.765, "distance_angstrom": 1.823}, "N": {"number": 0.544, "distance_angstrom": 1.89}}, "Si": {"O": {"number": 3.188, "distance_angstrom": 1.639}, "N": {"number": 0.819, "distance_angstrom": 1.72}}}, "small_cells": {"asked": 6, "relaxed": 6, "with_hse06": 6, "whose_relaxation_ended_early": 0, "with_crystalline_order": 0}, "run_times": ["a learned potential's quench at 7 K/ps in LAMMPS, 4 melts to a run, 4 runs (398 to 400 atoms): 4,505 to 5,239 s each on 4 vCPUs (AMD EPYC).", "a learned potential's quench of 6 small cells in LAMMPS (79 atoms): 320 s on 4 vCPUs (AMD EPYC).", "r²SCAN relaxation, 6 runs (79 atoms): 16 to 63 s each on 16 vCPUs (AMD EPYC, Intel Xeon).", "r²SCAN single point, 6 runs (79 atoms): 7 to 12 s each on 16 vCPUs (AMD EPYC).", "HSE06 single point, 6 runs (79 atoms): 12 to 28 s each on 16 vCPUs (AMD EPYC, Intel Xeon)."]}